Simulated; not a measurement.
{"defect": "a dangling bond on N, backed by two Si", "passivant": "O in place of the N", "place": "2.5 Å into the amorphous Si₃N₄ from interface 2, the N face, (000-1), of GaN under Si₃N₄", "stack": "Si₃N₄ on the polar faces of GaN", "series": ["one dangling bond's passivants (at H176, a dangling bond on N, backed by two Si) in a stack of Si₃N₄ on the polar faces of GaN, by the passivant", "O in place of the N on the dangling bonds in a stack of Si₃N₄ on the polar faces of GaN"], "model": "The clean cell has 292 atoms and is 11.5 × 11.5 Å in the plane. It repeats 12 Å of GaN and 11 Å of amorphous Si₃N₄, with no vacuum. In the plane the GaN has r²SCAN's lattice constant (a = 3.184 Å). The film is one small network of about 3.0 g/cm³, which stands in for the glass. 10% of its atoms are H, which its band edges and permittivity leave out. Interface 1 has 13 Ga–N bonds to the film. Interface 2 has seven N–Si bonds to the film, with three threefold N atoms left unbonded to it. Both faces' bonding was chosen by counting electrons, to fill every bond and to offset the crystal's polarisation. In r²SCAN the highest filled level, which lies mostly on N in the film, is 0.4 eV over the channel's valence edge. The cell has one twofold N atom, five fourfold N atoms and one fivefold Si atom. The cell is one of 48 networks that were annealed by switching bonds under a model of springs, with 21 H atoms on chosen sorts of site. The learned potential PET-MAD relaxed the lowest, and r²SCAN chose among eight for a low energy, a clean gap, a small field in the channel and a usual density. The cell was aged until 47 anneals and pushes with PET-MAD proposed nothing that r²SCAN put 0.01 eV lower. r²SCAN then relaxed its atoms and its period. A real interface has many local structures, and this is only one.", "method": "Plane-wave PAW DFT in our DFT code, with waves that fade out about a cutoff of 510 eV and end at 561, the one k-point (¼, ¼, ¼) and 0.01 eV of Gaussian smearing. The meta-GGA r²SCAN and the screened hybrid HSE06 each relaxed all the atoms, at a fixed lattice. The learned potential PET-MAD, which knows no charge, relaxed 11 starts of the bare defect and 15 with the passivant, and proposed their forms. Rough neutral single points, and then the relaxed states' orbitals, suggested which charges could be stable with the Fermi level between about 0.0 and 4.8 eV on HSE06's scale below. No charge past ±4 was tried, nor past ±2 in a cell that differs from the clean one only by an O atom or an added H. r²SCAN relaxed the likeliest forms, and any that were built by rule, with the charge +1, 0 or −1 when bare and +2, +1, 0, −1 or −2 with the passivant. HSE06 relaxed the lowest of them, and further starts. Each charge's lowest state was then solved again with a free spin and a search for lower electronic states. A charge counts only if it stays at the defect, and its periodic images are removed by this study's own solution of Komsa and Pasquarello's model for layered dielectrics. The single points are only of the charges that HSE06 holds. So small a cell can't show a shallow level. A layer's band edges are calculated apart, in the same functional on a k-mesh, and lined up by the potential at its inner atoms. They are the bulk material's, and lack a thin layer's confinement, though a monolayer's are those of the lone sheet. A crystal's have r²SCAN's shift from spin–orbit coupling, which nothing else has, and a glass's lie in the tails of its bands. No energy has vibrations or temperature.", "known_errors": "Against 10 measured activation energies of H₂'s reaction with dangling bonds and of the H's loss, with zero-point terms, HSE06 was 0.35 eV off on average (16% of their size). That missed our marks, but beat predicting no change between like cases. The others' mean misses were: HISS 0.36 eV (17%), r²SCAN 0.39 eV (18%). At the Si and Ge of a channel, its barriers counted from H₂ in the gas were on average 0.33 eV too low (21%), and its energies to free an H atom 0.48 eV too high (18%). Some of the measured barriers count from H₂ dissolved in the oxide, which could move that first error by 0.1 eV (6%) either way. Those are all in Si, SiGe, SiC or SiO₂, and no other material's, passivant's or step's energy was checked. r²SCAN's anharmonic X–H stretches were on average 2.6% from 12 measured ones, some of them on free surfaces. That failed our check, as it did no better between like cases than predicting no change. Against 10 measured levels of dangling bonds at Si and SiC under SiO₂, HSE06 was 0.58 eV off on average (28% of the gap). That failed our check, as it did no better between like cases than predicting no change. On Si its +1/0 levels were on average 0.31 eV too low (28%), and its 0/−1 levels 0.13 eV too high (12%). On SiC those of a C adatom over a second-layer C, which may not be the measured centre, were 2.01 eV too high (62%). On the hollow site, which was tried afterwards, its +1/0 level was 0.43 eV too low (13%), and its 0/−1 level 0.92 eV too high (28%). Against 46 measured levels of main-group defects in bulk crystals, placed in the middle of such stacks' channels, HSE06 gave a value for 43, and was 0.13 eV off on average (7% of the gap). That missed our marks, but beat predicting no change between like cases. Against 24 measured levels of transition metals placed likewise, HSE06 was 0.18 eV off on average (13% of the gap). That passed our check. Against 9 measured levels in insulators, which are less surely assigned, HSE06 gave a value for 7, and was 0.54 eV off on average (8% of the insulator's calculated gap), mostly too low. That missed our marks, but beat predicting no change between like cases. Against 36 measured valence offsets at insulators, HSE06 was 0.73 eV off on average (36% of their size), mostly too low. That missed our marks, but beat predicting no change between like cases. HSE06's isotropic hyperfine couplings were a median of 22% from 9 measured ones. That missed our marks, but beat predicting no change between like cases. This stack's HSE06 barrier for holes from amorphous Si₃N₄ into GaN, at its (0001) face, is 0.10 eV (23%) over the median of 4 laboratories' measurements, which span 1.6 eV. This stack's HSE06 barrier for holes from GaN into amorphous Si₃N₄, at its (000-1) face, is 0.51 eV (11% of the latter layer's calculated gap) under the median of 2 laboratories' measurements. At the nitride's K centre (a dangling bond on Si with three N behind it), HSE06 had the neutral's spin on that Si, as measured, at 6 of 6 sites, and the measured negative U at 2 of 6 sites (with no value at 1). The mean of its two levels was 1.22 eV too low (27% of the gap). This is no independent check. A 4×4 k-mesh moved r²SCAN's formation energies of seven defects by up to 0.03 eV (about 1%) in a stack on Si that is 12 Å wide, and a Si vacancy's by 0.18 eV (about 5%) in one of 11 Å. The search for forms had one round unless the method says two, and it can miss a lower one, above all in a glass. After one round, a harder search put some charge over 0.1 eV lower in r²SCAN in 18 of 70 random defects, by 0.55 eV on average (19% of those formation energies) and up to 1.3. After two, a third round did so in 8 of 50 others, by 0.47 eV on average (23% of those formation energies) and up to 1.0. A state with fewer than two unpaired electrons had our DFT code's light search for lower electronic states, and its standard one lowered none of 180 such states. In 139 defects, VASP's r²SCAN levels on the same structures differed by 0.02 eV on average (0.8% of the first layer's HSE06 gap). In 73 cases drawn at random, a wider search from another seed found a passivated form over 0.1 eV lower in r²SCAN for 21, by up to 3.44 eV (74% of its binding energy). In 69 cases, VASP's r²SCAN binding energy on the same structures differed by 0.03 eV on average (0.5%).", "notes": ["Where a charge has rebonded, that goes into its binding and reaction energies too.", "In HSE06 the valence band of amorphous Si₃N₄ reaches into the gap of GaN, to 0.36 eV, so a level or a Fermi level under that lies in that band.", "Bare: The defect may have further levels in its own layer's wider gap, since a charge whose orbital lies in the bands of GaN can't be kept on it here.", "With the passivant: In HSE06's charge +2, −1 and −2 every held start rebonded, so that the defect left the site at which it was made, or spread into the glass. A level to a charge that stayed includes that rearrangement, which needn't be undone when the carrier returns.", "With the passivant: The defect may have further levels in its own layer's wider gap, since a charge whose orbital lies in the bands of GaN can't be kept on it here.", "With the passivant: A level within about 1 eV of an edge of amorphous Si₃N₄ may be that of a carrier which the glass traps by itself, beside the defect.", "With the passivant: In charge 0 it lies 1.4 Å into the amorphous Si₃N₄ from interface 2, the N face, (000-1), of GaN under Si₃N₄.", "With the passivant: At a level outside the gap of GaN, one of the two charges would in time give its carrier to those bands. It stays at the defect here, since this thin cell's gap is wider or its own atoms hold it."], "conventions": "Edges, levels and orbitals count from each functional's own valence edge of GaN, where that layer comes nearest to the bare defect. A built-in field makes that edge vary with depth, which moves any energy that changes the charge. A binding energy is what it takes to remove the passivant, and a reaction energy is negative where passivation gives energy off. An energy at an edge or at mid-gap has the Fermi level there in GaN, and each defect in its lowest held charge. Atoms keep their numbers in the clean stack, added ones follow those, and z runs across the layers. Each near atom is at its periodic image nearest the defect, so a bond may cross the cell's edge. An IAO charge is an atom's charge in our DFT code's intrinsic atomic orbitals.", "band_edges_eV": {"HSE06": {"GaN": {"valence": 0.0, "conduction": 3.21}, "amorphous Si₃N₄": {"valence": 0.36, "conduction": 4.8}}, "HISS": {"GaN": {"valence": 0.0, "conduction": 4.06}, "amorphous Si₃N₄": {"valence": 0.28, "conduction": 5.56}}, "TASK": {"GaN": {"valence": 0.0, "conduction": 3.11}, "amorphous Si₃N₄": {"valence": 0.44, "conduction": 4.96}}, "r²SCAN": {"GaN": {"valence": 0.0, "conduction": 2.36}, "amorphous Si₃N₄": {"valence": 0.44, "conduction": 3.99}}, "G₀W₀ from HSE06, in the bulk crystal, on HSE06's scale, with no like correction to the defect's levels": {"known_error": "G₀W₀'s edges aren't shown to be better than the hybrids'. It has no vertex terms or vibrations, its gap of Si is 1.41 eV, or 26% over the 1.12 measured at room temperature, and a start from r²SCAN made seven crystals' gaps 6 to 15% narrower.", "GaN": {"valence": -0.8, "conduction": 3.11}}}, "reaction_energy_at_mid-gap_eV": {"exchanging atoms with O₂ molecules and N₂ molecules": {"HSE06": -3.96, "HISS": -4.38, "r²SCAN": -4.14}}, "effect on the gap of GaN": {"bare, it has a deep level in the gap; with the passivant, it has a deep level in the gap, with a charge that has rebonded": ["HSE06", "HISS"], "bare, it has a deep level in the gap; with the passivant, it has a deep level in the gap": ["TASK"], "bare, it has a deep level in the gap; with the passivant, it is neutral across the gap": ["r²SCAN"]}, "lowest_held_charges_as_the_Fermi_level_rises_through_that_gap": {"bare": {"HSE06": ["+1", "0", "−1"], "HISS": ["+1", "0", "−1"], "TASK": ["+1", "0", "−1"], "r²SCAN": ["+1", "0", "−1"]}, "passivated": {"HSE06": ["+2", "+1", "0"], "HISS": ["+2", "0"], "TASK": ["+1", "0"], "r²SCAN": ["0"]}}, "charge_transition_levels_eV": {"bare": {"+1/0": {"HSE06": 1.91, "HISS": 2.23, "TASK": 1.15, "r²SCAN": 1.13}, "0/−1": {"HSE06": 1.93, "HISS": 2.35, "TASK": 1.66, "r²SCAN": 1.52}}, "passivated": {"+2/+1": {"HSE06": 0.66, "HISS": 1.01, "TASK": -0.31}, "+1/0": {"HSE06": 0.8, "HISS": 0.98, "TASK": 0.36}, "0/−1, which are never the lowest together in HSE06": {"HSE06": 3.83, "HISS": 4.31, "TASK": 3.73, "r²SCAN": 3.23}, "0/−2": {"HSE06": 3.7, "HISS": 4.2, "TASK": 3.67, "r²SCAN": 3.15}, "−1/−2, which are never the lowest together in HSE06": {"HSE06": 3.57, "HISS": 4.09, "TASK": 3.61, "r²SCAN": 3.08}}}, "agreement_of_the_functionals": {"all_give_the_reaction_with_the_elements_one_sign": true}, "bare_at_mid-gap_in_HSE06": [{"charge": "+1", "net_spin_moment_mu_B": 0, "atoms": [{"atom": "N175", "bonds_angstrom": {"N260": 1.513, "Si209": 1.869, "Si224": 1.944}, "bond_angles_degrees": [105.7, 108.2, 135.1], "iao_charge": -0.7, "iao_charge_in_the_clean_stack": -0.99}], "new_bonds_angstrom": {"N175–N260": 1.51}, "largest_move_of_a_host_atom_angstrom": {"within 5 Å": 0.66, "beyond": 0.18}, "included_correction_for_periodic_images_eV": 0.12}], "passivated_in_HSE06": [{"charge": "+2", "net_spin_moment_mu_B": 0, "atoms": [{"atom": "O293", "bonds_angstrom": {"N260": 1.469, "Si209": 1.735}, "bond_angles_degrees": [114.0], "iao_charge": -0.55}], "new_bonds_angstrom": {"Si209–O293": 1.74, "Si224–N239": 1.87, "N260–O293": 1.47}, "largest_move_of_a_host_atom_angstrom": {"within 5 Å": 1.04, "beyond": 0.3}, "included_correction_for_periodic_images_eV": 0.4}, {"charge": "+1", "net_spin_moment_mu_B": 1, "atoms": [{"atom": "O293", "bonds_angstrom": {"Si209": 1.607}, "iao_charge": -0.78}, {"atom": "N260", "bonds_angstrom": {"Si233": 1.735, "Si207": 1.752, "Si230": 1.783}, "bond_angles_degrees": [109.0, 120.2, 121.5], "iao_charge": -0.88, "iao_charge_in_the_clean_stack": -1.14}], "new_bonds_angstrom": {"Si209–O293": 1.61, "Si224–N239": 1.88}, "largest_move_of_a_host_atom_angstrom": {"within 5 Å": 1.03, "beyond": 0.31}, "hirshfeld_spins": {"O293": 0.43, "N260": 0.37}, "hyperfine_couplings_MHz": [{"atom": "O293", "isotope": "O-17", "isotropic": -65.5, "principal_values": [-213.4, 7.0, 9.8]}, {"atom": "N260", "isotope": "N-14", "isotropic": 50.2, "principal_values": [26.9, 27.0, 96.6]}, {"atom": "Si209", "isotope": "Si-29", "isotropic": 22.6, "principal_values": [20.9, 23.0, 24.1]}, {"atom": "Si207", "isotope": "Si-29", "isotropic": 11.0, "principal_values": [9.8, 11.2, 11.9]}], "localised_orbitals": [{"eV": 1.59, "spin": "down", "filling": 0.0, "share_on_the_near_atoms": 0.88, "largest_shares": {"O293": 0.38, "N260": 0.35}}], "included_correction_for_periodic_images_eV": 0.05}, {"charge": "0", "net_spin_moment_mu_B": 0, "atoms": [{"atom": "O293", "bonds_angstrom": {"Si209": 1.551}, "iao_charge": -1.01}], "new_bonds_angstrom": {"Si209–O293": 1.55, "Si224–N239": 1.89}, "largest_move_of_a_host_atom_angstrom": {"within 5 Å": 1.02, "beyond": 0.32}, "localised_orbitals": [{"eV": -0.17, "spin": "both", "filling": 1.0, "share_on_the_near_atoms": 0.39, "largest_shares": {"O293": 0.27, "N244": 0.06, "N256": 0.06, "N173": 0.05}}, {"eV": 0.32, "spin": "both", "filling": 1.0, "share_on_the_near_atoms": 0.63, "largest_shares": {"O293": 0.25, "N260": 0.25, "N252": 0.07, "N171": 0.06}}], "included_correction_for_periodic_images_eV": -0.02, "near_atoms_angstrom": {"O293": [0.0, 0.0, 0.0], "Si209": [-0.66, -1.34, 0.42], "H164": [1.26, 0.8, 1.28], "H162": [-1.68, 1.59, 1.23], "N3": [-0.79, -1.4, 2.22], "N254": [0.31, -2.75, -0.1], "N260": [-1.84, 0.09, -2.16], "N6": [1.39, 0.9, 2.3], "N246": [-2.38, -1.65, -0.05], "N171": [-0.38, 2.26, -2.05], "Ga21": [1.0, -0.91, 2.86], "Si230": [-3.08, -0.27, -1.0], "N15": [-1.69, 1.68, 2.25], "Si216": [1.33, 2.37, -2.0], "H172": [-0.73, 3.0, -1.45], "Si190": [0.73, -2.89, -1.79], "N288": [2.15, -1.67, -2.21]}}, {"charge": "−1", "net_spin_moment_mu_B": 1, "atoms": [{"atom": "O293", "bonds_angstrom": {"Si224": 1.637, "Si216": 1.77}, "bond_angles_degrees": [95.9], "iao_charge": -0.93}, {"atom": "Si209", "bonds_angstrom": {"N246": 1.77, "N254": 1.774, "N3": 1.8}, "bond_angles_degrees": [103.5, 108.6, 113.6], "iao_charge": 1.08, "iao_charge_in_the_clean_stack": 1.45}], "new_bonds_angstrom": {"Si216–O293": 1.77, "Si224–O293": 1.64}, "largest_move_of_a_host_atom_angstrom": {"within 5 Å": 0.36, "beyond": 0.14}, "hirshfeld_spins": {"Si209": 0.58}, "hyperfine_couplings_MHz": [{"atom": "Si209", "isotope": "Si-29", "isotropic": -972.3, "principal_values": [-1108.6, -904.5, -903.8]}, {"atom": "O293", "isotope": "O-17", "isotropic": -39.4, "principal_values": [-48.7, -34.9, -34.7]}, {"atom": "N3", "isotope": "N-14", "isotropic": 27.3, "principal_values": [24.2, 24.5, 33.2]}, {"atom": "N254", "isotope": "N-14", "isotropic": 23.1, "principal_values": [20.3, 20.7, 28.3]}], "localised_orbitals": [{"eV": 1.6, "spin": "up", "filling": 1.0, "share_on_the_near_atoms": 0.69, "largest_shares": {"Si209": 0.48, "N3": 0.08}}], "included_correction_for_periodic_images_eV": 0.12}, {"charge": "−2", "net_spin_moment_mu_B": 0, "atoms": [{"atom": "O293", "bonds_angstrom": {"Si224": 1.629, "Si216": 1.734}, "bond_angles_degrees": [97.3], "iao_charge": -0.93}], "new_bonds_angstrom": {"Si216–O293": 1.73, "Si224–O293": 1.63}, "largest_move_of_a_host_atom_angstrom": {"within 5 Å": 0.44, "beyond": 0.32}, "localised_orbitals": [{"eV": 2.95, "spin": "both", "filling": 1.0, "share_on_the_near_atoms": 0.68, "largest_shares": {"Si209": 0.5}}], "included_correction_for_periodic_images_eV": 0.44}], "higher_forms_with_the_passivant": {"charge 0": {"r²SCAN": [{"eV_higher": 0.3, "net_spin_moment_mu_B": 0, "new_bonds_angstrom": {"Si209–O293": 1.72, "Si224–O293": 1.77}}]}}, "charges_tried_and_not_held_with_the_passivant": {"r²SCAN": {"+2": "a hole lay in the stack's own filled states, wholly or in part", "+1": "the charge or a change of bonds went elsewhere in the stack"}}, "run_times": ["r²SCAN relaxation in our DFT code, 7 runs (291 to 292 atoms): 60 to 689 s each on 16 vCPUs (AMD EPYC, Intel Xeon).", "search of the defect's forms with the learned potential PET-MAD, 2 runs (291 atoms): 198 to 353 s each on 16 vCPUs (AMD EPYC, Intel Xeon).", "r²SCAN single point with a search for lower states in our DFT code, 4 runs (291 to 292 atoms): 124 to 299 s each on 16 vCPUs (AMD EPYC, Intel Xeon).", "r²SCAN rough single points on the proposed forms in our DFT code, 4 runs (291 atoms): 93 to 160 s each on 16 vCPUs (AMD EPYC, Intel Xeon).", "r²SCAN relaxation in our DFT code, 13 runs (291 to 292 atoms): 11 to 52 s each on one H100.", "HSE06 relaxation in our DFT code (292 atoms): 520 s on 16 vCPUs (AMD EPYC).", "HSE06 single point with a search for lower states in our DFT code (292 atoms): 599 s on 32 vCPUs (AMD EPYC).", "HSE06 relaxation in our DFT code, 10 runs (291 atoms): 17 to 45 s each on one H100.", "HSE06 single point with a search for lower states in our DFT code, 8 runs (291 atoms): 38 to 52 s each on one H100.", "HISS single point with a search for lower states in our DFT code, 4 runs (291 to 292 atoms): 620 to 1,385 s each on 32 vCPUs (AMD EPYC, Intel Xeon).", "TASK single point with a search for lower states in our DFT code, 4 runs (291 to 292 atoms): 135 to 409 s each on 16 vCPUs (AMD EPYC, Intel Xeon, Intel Xeon 6975P-C).", "r²SCAN single point with a search for lower states in our DFT code, 3 runs (291 atoms): 13 to 15 s each on one H100.", "HISS single point with a search for lower states in our DFT code, 5 runs (291 atoms): 52 to 60 s each on one H100.", "TASK single point with a search for lower states in our DFT code, 5 runs (291 atoms): 14 to 16 s each on one H100."]}